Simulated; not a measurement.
{"formula": "Hf5TiFe4", "space_group": "P4/mmm", "property": "magnetic ground state among collinear orders", "method": {"name": "r²SCAN", "program": "dft", "known_error": "On metals of V to Ni other than oxides and halides in our tests, it told rightly whether a magnet has a net moment or is an antiferromagnet in 82 of 96, made strong magnets' net moments 14% too large on average, and gave moments to 13 of 22 that have no magnetic order. Its competing phases and elements may have used any of our builds. Put on one zero, their energies agreed within 0.13 meV per atom in nine of ten, but about one magnetic run in fifty ended in another state."}, "notes": ["The moments are spins alone, and a site's is that within a sphere whose radius is about 0.4 of its atom's shortest bond.", "A label such as Hf1 counts that element's sites, in the structure's order.", "The values with spin–orbit coupling rest on a further run, with no atom moved and the spins started along c. All the others leave it out.", "Moments that are too large can reverse the polarisation's sign, as they do in iron.", "r²SCAN puts the magnetic metals Cr, Fe and Co too low in energy beside many of their compounds, so one that has been made can seem unstable, most of all where that element is among its competing phases.", "In our tests r²SCAN made most magnetic metals' net moments too large, a few by over half. A weak moment can be several times too large, and even a large one may not be real."], "caution": "Some of these results are doubtful; see the notes after them.", "values": {"magnetic_order": "ferrimagnetic", "kind_of_order_is_decided_in_this_method": true, "net_moment_μB_per_formula_unit": 0.33, "magnetisation_T": 0.023, "site_moments_μB": {"Hf1": 0.22, "Hf3": -0.16, "Ti": [0.98, -1.09], "Fe1": [-0.82, -0.87], "Fe2": 1.19}, "spin_polarisation_at_fermi_level_percent": -10, "with_spin_orbit": {"sizes_of_spin_moments_μB": {"Hf": {"from": 0.03, "to": 0.2}, "Ti": {"from": 0.97, "to": 1.07}, "Fe": {"from": 0.76, "to": 1.18}}, "net_spin_moment_μB_per_formula_unit": 0.36}, "without_it_on_the_same_k_points": {"sizes_of_spin_moments_μB": {"Hf": {"from": 0.03, "to": 0.2}, "Ti": {"from": 0.98, "to": 1.08}, "Fe": {"from": 0.75, "to": 1.18}}, "net_spin_moment_μB_per_formula_unit": 0.35}, "list_of_orders": [{"order": "the ground state's order (spins opposed in none of the Fe1–Fe1 pairs at 3.10 Å, all of the Fe1–Fe2 pairs at 3.13 Å, all of the Ti–Ti pairs at 3.15 Å and half of the Fe2–Ti pairs at 3.53 Å)", "energy_meV_per_magnetic_atom": -15.7}, {"order": "spins opposed in none of the Fe1–Fe1 pairs at 3.10 Å, none of the Fe1–Fe2 pairs at 3.13 Å, half of the Ti–Ti pairs at 3.15 Å and all of the Fe2–Ti pairs at 3.53 Å (0.8 μB on Ti)", "energy_meV_per_magnetic_atom": -6.4}, {"order": "spins opposed in all of the Fe1–Fe1 pairs at 3.10 Å, all of the Fe1–Fe2 pairs at 3.13 Å, none of the Ti–Ti pairs at 3.15 Å and all of the Fe2–Ti pairs at 3.53 Å (0.2 μB on Ti)", "energy_meV_per_magnetic_atom": -5.7}, {"order": "parallel spins on Fe2 with Fe1 opposed (0.1 μB on Ti and 0.3 to 1.2 μB on Fe)", "energy_meV_per_magnetic_atom": 0}]}, "structure": {"cell": {"a": 3.163, "c": 16.384}, "sites": [["Hf", "1a", 0, 0, 0], ["Hf", "2g", 0, 0, 0.189], ["Hf", "2g", 0, 0, 0.3778], ["Ti", "1d", 0.5, 0.5, 0.5], ["Fe", "2h", 0.5, 0.5, 0.095], ["Fe", "2h", 0.5, 0.5, 0.2855]], "relaxed_in": "r²SCAN", "starting_structure": "a calculated one from the Alexandria database"}, "ground_state": {"method": "r²SCAN", "program": "dft", "energy_above_hull_meV_per_atom": 78}, "notes_on_the_results": {"notes": ["By their coarse meshes of k-points, the list's energies can be several meV off.", "The polarisation is averaged over about 0.1 eV, and is negative since it favours the minority spin.", "Spins are opposed in all of the Fe1–Fe2 pairs at 3.12 Å and in none of the Fe1–Fe1 pairs at 3.16 Å.", "This is the lowest state found from 34 collinear starts. The list's distances and energies, per Ti or Fe atom, are from rougher runs with fewer k-points, on the structure relaxed from parallel spins. With the two compared states relaxed and with the full k-points, this state lies 16.8 meV per Ti or Fe atom below the state that a start with parallel spins led to. The list leaves out further states."]}}